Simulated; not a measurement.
{"title": "First ligand exchange, on hydroxylated wurtzite ZnO(0001), with 5.6 bridging OH per nm²: SiMe₃(NMe₂) binds at O–H and loses NMe₂ as HNMe₂", "sort": "first ligand exchange", "process": "Steps of this sort occur in an inhibitor's adsorption for area-selective deposition. These molecules and this surface are one of many combinations that were calculated for comparison, and need not be a working process.", "equation": "O–H* + SiMe₃(NMe₂) → O–SiMe₃* + HNMe₂", "notation": "A star marks what is bound to the surface. Me is methyl and NMe₂ is dimethylamido.", "surface": "hydroxylated wurtzite ZnO(0001), with 5.6 bridging OH per nm²", "molecules": ["SiMe₃(NMe₂), (dimethylamino)trimethylsilane (DMATMS)", "HNMe₂, dimethylamine"], "series": [{"series": "on several surfaces: SiMe₃(NMe₂) binds at X–H and loses NMe₂ as HNMe₂", "what_changes": "the surface", "here": "hydroxylated wurtzite ZnO(0001), with 5.6 bridging OH per nm²"}, {"series": "on hydroxylated wurtzite ZnO(0001), with 5.6 bridging OH per nm²: a precursor of Si binds at O–H and loses NMe₂ as HNMe₂", "what_changes": "the rest of the precursor", "here": "SiMe₃(NMe₂)"}], "method": {"slab": "The slab was cut from the bulk crystal, with 4 bilayers, of which the lowest 2 are held. It has one OH for every two top Zn, at places that were sought with the learned potential PET-MAD and ranked in r²SCAN+rVV10. Its back has H on half of the O, which fills its bands. The cell has r²SCAN+rVV10's own lattice constants. The slab is undoped, so the field of the crystal's spontaneous polarisation isn't screened by carriers. For this record DFT relaxed all but the 54 held atoms of the slab's 114 (Zn₄₈H₁₂O₅₄), in a periodic cell of 11.17 by 11.17 Å at 120° (1.08 nm²) that is 30 Å high.", "dft": "Plane-wave PAW DFT in our DFT code, with a cutoff of 540 eV (around which the plane waves fade out), the Γ point alone, Gaussian smearing of 0.01 eV and a dipole correction. Each gas is one molecule in a box, at the same cutoff. Structures were converged on r²SCAN+rVV10's own forces, to 0.03 eV/Å unless a doubt says otherwise, by our optimiser, in which a learned potential only chooses the next point. Each energy is then a single point with a search for lower electronic states, magnetic ones included. The values in HSE06-D3(BJ), rev-vdW-DF2 and RPBE are such single points on r²SCAN+rVV10's structures, and not those methods' own minima or saddles. RPBE has no dispersion term, so can put a state that dispersion binds, as it does a large adsorbed molecule, far too high.", "search": "Paths were searched with the potential PET-MAD (PET-MAD-S 1.6, learned from r²SCAN without spin), with D3(BJ) added. From 4 choices of reacting atoms it relaxed 221 poses with the bonds half made, tried to climb from 33 of them to saddles, and drove the bonds from 20 other starts, and found 15 paths, repeats included. The choices were of these sorts: at an OH bonded to three Zn, with that group's own hydrogen; at an OH bonded to three Zn, with the proton of a neighbour, an OH bonded to three Zn; at an O atom bonded to four Zn, with the proton of a neighbour, an OH bonded to three Zn. A second learned potential made 155 further searches for saddles and relaxed 200 poses of the adsorbed gas. 3 of the lowest paths were then tried in DFT. The record gives one that runs downhill from the gas if there is one, and otherwise the lowest, preferring those without side reactions. Each saddle has a negative curvature in DFT, and was followed down on both sides. A lower path, or another reaction altogether, may exist. Any barrier between the gas and the path's start wasn't searched for in DFT.", "zero_point_terms": "They are harmonic, from the vibrations of 12 atoms at and around the reacting bonds, with all the others held. Each is for r²SCAN+rVV10's own states, and needn't suit a method whose value is between others. None is given for a value whose free molecule isn't wholly among those atoms.", "warnings": "The optimiser's points go through the program's interface for dynamics, which can warn of a trajectory's energy whenever the search jumps to an unrelated structure. A real change of electronic state at a given structure shows against its single point, and is then listed as a doubt."}, "known_errors": ["This sort of step missed our check against measurements. Against 4 measured apparent activation energies, of silanes with silica's OH and of water with Al–CH₃, with zero-point terms added, r²SCAN+rVV10 was off by 0.27 eV on average (31% of their mean size), and too low in 2. On the same structures the error was 0.26 eV (30%) in HSE06-D3(BJ), 0.28 eV (33%) in rev-vdW-DF2, 0.48 eV (56%) in RPBE. Of 5 differences over 0.3 eV between those cases, r²SCAN+rVV10 had the right sign in 3, and was off by 0.45 eV (55%) on average. One reference was measured in supercritical CO₂, and one is our slope through two measured rates. No barrier of a metal precursor, or on a nitride, was checked. As a rough test of energies, one molecule's ligand exchanges in r²SCAN+rVV10 released this share of a whole cycle's measured heat, which includes the film's condensation: 72% for Al₂O₃.", "In 97 random steps of this kind, searched with one potential, a second search with twice the tries found a path more than 0.1 eV lower, or one with no barrier, in 16, where barriers averaged 0.9 eV. Three slower ones hadn't ended, and neither search can find a mechanism that wasn't among its routes.", "On our structures, mostly of non-metals, VASP's single points repeated 133 of r²SCAN+rVV10's barriers to 0.008 eV on average (1% of their mean size), and 159 reaction energies to 0.012 eV (1%). A finer k-mesh moved such values by under 0.01 eV on average (under 1%), and by 0.17 eV at most.", "Energies are electronic ones, extrapolated to no smearing, with no zero-point, thermal or entropy terms and no spin–orbit coupling. They hold for this slab and coverage, and the slab's size wasn't varied for this case."], "doubts": ["Some of these results are doubtful; see the notes after them."], "reacting_bonds": {"site_and_mechanism": "at an OH bonded to three Zn, with that group's own hydrogen", "bonds_to_form": ["H112–N129", "Si115–O106"], "bonds_to_break": ["O106–H112"], "bonds_free_to_break_or_stay": ["Si115–N129"]}, "outcome": "One saddle was found on the path.", "values": [{"quantity": "barrier", "definition": "The energy of the saddle less that of the adsorbed complex. The path itself starts 0.96 eV above the latter, and no barrier between those two was calculated.", "eV": {"HSE06-D3(BJ)": 1.0, "rev-vdW-DF2": 0.89, "RPBE": 0.53}, "zero_point_term_to_add_eV": {"r²SCAN+rVV10": -0.03}}, {"quantity": "saddle's energy from the gas", "definition": "The energy of the saddle less that of the reactants apart. It's negative where the saddle lies below the gas's level.", "eV": {"r²SCAN+rVV10": 0.05, "HSE06-D3(BJ)": -0.02, "rev-vdW-DF2": 0.21, "RPBE": 1.43}, "agreement": "The slab's 3 methods with dispersion lie on both sides of zero, and span 0.23 eV. RPBE, without dispersion, has the same sign as r²SCAN+rVV10."}, {"quantity": "reverse barrier", "definition": "The energy of the saddle less that of the path's end.", "eV": {"r²SCAN+rVV10": 1.51, "HSE06-D3(BJ)": 1.57, "rev-vdW-DF2": 1.5, "RPBE": 1.75}, "agreement": "The slab's 3 methods with dispersion span 0.07 eV, or 5% of r²SCAN+rVV10's value.", "zero_point_term_to_add_eV": {"r²SCAN+rVV10": -0.08}}, {"quantity": "largest rise", "definition": "Each method's own largest rise from one state to a later one, between the reactants and the products, among the states that it calculated. In r²SCAN+rVV10 it's from the adsorbed complex to the saddle.", "eV": {"HSE06-D3(BJ)": 1.0, "rev-vdW-DF2": 0.89, "RPBE": 1.45}, "zero_point_term_to_add_eV": {"r²SCAN+rVV10": -0.03}}, {"quantity": "adsorption energy", "definition": "The energy of the adsorbed complex less that of the reactants apart. It's negative where the gas binds, before it reacts. Places near the reacting sites were searched, and DFT also began from the lowest pose of a separate search over the whole face.", "eV": {"r²SCAN+rVV10": -1.0, "HSE06-D3(BJ)": -1.02, "rev-vdW-DF2": -0.68, "RPBE": 0.9}, "agreement": "The slab's 3 methods with dispersion agree on the sign, and span 0.34 eV, or 34% of r²SCAN+rVV10's value. RPBE, without dispersion, has the opposite sign to r²SCAN+rVV10."}, {"quantity": "reaction energy", "definition": "The energy of the products apart less that of the reactants apart. It's negative where the step releases energy. The surface after was relaxed from this path's end, and may not be in its lowest form.", "eV": {"r²SCAN+rVV10": -1.03, "HSE06-D3(BJ)": -1.12, "rev-vdW-DF2": -0.87, "RPBE": -0.42}, "agreement": "The slab's 3 methods with dispersion agree on the sign, and span 0.25 eV, or 24% of r²SCAN+rVV10's value. RPBE, without dispersion, has the same sign as r²SCAN+rVV10."}, {"quantity": "reaction energy before anything leaves", "definition": "The energy of the path's end less that of the reactants apart.", "eV": {"r²SCAN+rVV10": -1.46, "HSE06-D3(BJ)": -1.59, "rev-vdW-DF2": -1.29, "RPBE": -0.32}, "agreement": "The slab's 3 methods with dispersion agree on the sign, and span 0.30 eV, or 21% of r²SCAN+rVV10's value. RPBE, without dispersion, has the same sign as r²SCAN+rVV10."}, {"quantity": "desorption energy of what leaves", "definition": "The energy of the products apart less that of the path's end. It includes the surface's relaxation afterwards, and no barrier to it was searched for.", "eV": {"r²SCAN+rVV10": 0.43, "HSE06-D3(BJ)": 0.47, "rev-vdW-DF2": 0.42, "RPBE": -0.1}, "agreement": "The slab's 3 methods with dispersion agree on the sign, and span 0.05 eV, or 12% of r²SCAN+rVV10's value. RPBE, without dispersion, has the opposite sign to r²SCAN+rVV10."}], "notes": ["A separate search over sites and conformers found no product of this equation alone that lies more than 0.05 eV below this path's.", "No rate is given, since the barrier or the vibrations that were calculated don't support one."], "states": {"about": "All of these are r²SCAN+rVV10's, unless a key names another method. An atom's number is its place in the cell, and a bonded neighbour is any atom within about 1.3 times the sum of the covalent radii, which at a saddle can be a mere contact. Energies count from the surface before the step, with any arriving gas far away. An imaginary wavenumber is from DFT's curvature along a direction that the optimiser's model gave, so its size is a lower limit. Stiff vibrations are the harmonic ones above 1300 cm⁻¹, of the atoms around the reacting bonds alone. A slab's gap and edges are those of the whole thin slab at its k-points, surface states and underside included, so they aren't the material's own. Where a molecule has no bound empty level, its LUMO is a state of its box. The dipole is the whole cell's, and is positive where its positive end is on top.", "in_order": [{"state": "the surface before the step", "is": "a minimum", "lengths_Å": {"O106–H112": 0.96}, "stiff_vibrations_per_cm": [3830], "bonded_neighbours_Å": {"O106": "H112 0.96, Zn102 2.09, Zn92 2.20, Zn94 2.21", "H112": "O106 0.96"}, "bader_charges_e": {"O106": -1.25, "H112": 0.54}, "gap_eV": {"r²SCAN+rVV10": 1.57, "HSE06-D3(BJ)": 2.86}, "band_edges_from_the_vacuum_eV": {"r²SCAN+rVV10": {"highest_filled": -4.23, "lowest_empty": -2.67}, "HSE06-D3(BJ)": {"highest_filled": -4.99, "lowest_empty": -2.13}}, "dipole_e_Å": 0.35}, {"state": "the arriving gas", "is": "a molecule of SiC₅H₁₅N", "lengths_Å": {"Si115–N129": 1.73}, "bonded_neighbours_Å": {"Si115": "N129 1.73, C120 1.87, C116 1.87, C124 1.88", "N129": "C130 1.45, C128 1.45, Si115 1.73"}, "bader_charges_e": {"Si115": 3.02, "N129": -1.51}, "homo_lumo_gap_eV": {"r²SCAN+rVV10": 4.76, "HSE06-D3(BJ)": 5.13}}, {"state": "the adsorbed complex", "is": "a minimum off the path, the lowest that was found with the gas whole, which may lie at another site", "energy_eV": -1.0, "lengths_Å": {"Si115–N129": 1.8, "N129–Zn91": 2.23, "H127–Zn97": 2.4}, "stiff_vibrations_per_cm": [3591], "bonded_neighbours_Å": {"Zn91": "O87 1.98, O79 1.98, O82 1.98, N129 2.23", "Zn97": "O85 1.93, O88 1.93, O79 1.99, O103 2.11", "Si115": "N129 1.80, C116 1.86, C124 1.86, C120 1.87", "H127": "C124 1.09", "N129": "C130 1.48, C128 1.49, Si115 1.80, Zn91 2.23"}, "bader_charges_e": {"Zn91": 1.27, "Zn97": 1.29, "Si115": 2.99, "H127": 0.01, "N129": -1.45, "sum over the atoms from the gas": 0.06}, "gap_eV": {"r²SCAN+rVV10": 1.65, "HSE06-D3(BJ)": 2.95}, "dipole_e_Å": 0.21, "other_bonds_since_the_reactants": "Zn91–N129, Zn92–O108 and Zn98–O108 formed, and Zn91–O105, Zn91–O108, Zn92–O106, Zn94–O105 and Zn96–O108 parted"}, {"state": "the path's start", "is": "a minimum", "energy_eV": -0.04, "lengths_Å": {"H112–N129": 2.06, "Si115–O106": 1.77, "O106–H112": 0.97, "Si115–N129": 2.0}, "stiff_vibrations_per_cm": [3623], "bonded_neighbours_Å": {"O106": "H112 0.97, Si115 1.77, Zn102 2.03", "H112": "O106 0.97", "Si115": "O106 1.77, C120 1.90, C124 1.90, C116 1.97, N129 2.00", "N129": "C130 1.45, C128 1.46, Si115 2.00"}, "bader_charges_e": {"O106": -1.4, "H112": 0.58, "Si115": 3.04, "N129": -1.3, "sum over the atoms from the gas": 0.07}, "gap_eV": {"r²SCAN+rVV10": 0.7, "HSE06-D3(BJ)": 1.66}, "dipole_e_Å": -0.43, "other_bonds_since_the_reactants": "Zn92–O106 and Zn94–O106 parted"}, {"state": "the saddle", "is": "a saddle", "energy_eV": 0.05, "lengths_Å": {"H112–N129": 1.68, "Si115–O106": 1.72, "O106–H112": 1.0, "Si115–N129": 2.32}, "angles_deg": {"O106–H112–N129": 129, "Si115–N129–H112": 60, "H112–O106–Si115": 96, "N129–Si115–O106": 72}, "imaginary_wavenumber_per_cm": 120, "stiff_vibrations_per_cm": [3053], "bonded_neighbours_Å": {"O106": "H112 1.00, Si115 1.72, Zn102 1.99", "H112": "O106 1.00", "Si115": "O106 1.72, C120 1.88, C124 1.88, C116 1.93, N129 2.32", "N129": "C130 1.45, C128 1.45, Si115 2.32"}, "bader_charges_e": {"O106": -1.46, "H112": 0.61, "Si115": 3.01, "N129": -1.21}, "gap_eV": {"r²SCAN+rVV10": 0.48, "HSE06-D3(BJ)": 1.45}, "dipole_e_Å": -0.41, "other_bonds_since_the_reactants": "Zn92–O106 and Zn94–O106 parted"}, {"state": "the path's end", "is": "a minimum", "energy_eV": -1.46, "lengths_Å": {"H112–N129": 1.02, "Si115–O106": 1.61, "O106–H112": 2.19, "Si115–N129": 3.66}, "stiff_vibrations_per_cm": [1494, 3429], "bonded_neighbours_Å": {"O106": "Si115 1.61, Zn102 1.93", "H112": "N129 1.02", "Si115": "O106 1.61, C116 1.88, C120 1.88, C124 1.89", "N129": "H112 1.02, C130 1.45, C128 1.45"}, "bader_charges_e": {"O106": -1.55, "H112": 0.4, "Si115": 3.06, "N129": -1.08}, "gap_eV": {"r²SCAN+rVV10": 1.61, "HSE06-D3(BJ)": 2.93}, "dipole_e_Å": 0.0, "other_bonds_since_the_reactants": "Zn92–O106 and Zn94–O106 parted"}, {"state": "the surface after the step", "is": "a minimum", "lengths_Å": {"Si115–O106": 1.63}, "bonded_neighbours_Å": {"O106": "Si115 1.63, Zn102 2.09", "Si115": "O106 1.63, C124 1.88, C120 1.88, C116 1.88"}, "bader_charges_e": {"O106": -1.54, "Si115": 3.05}, "gap_eV": {"r²SCAN+rVV10": 1.6, "HSE06-D3(BJ)": 2.9}, "band_edges_from_the_vacuum_eV": {"r²SCAN+rVV10": {"highest_filled": -4.6, "lowest_empty": -3.0}, "HSE06-D3(BJ)": {"highest_filled": -5.39, "lowest_empty": -2.49}}, "dipole_e_Å": 0.13}, {"state": "the leaving gas", "is": "a molecule of C₂H₇N", "lengths_Å": {"H112–N129": 1.01}, "stiff_vibrations_per_cm": [1476, 3514], "bonded_neighbours_Å": {"H112": "N129 1.01", "N129": "H112 1.01, C130 1.45, C128 1.45"}, "bader_charges_e": {"H112": 0.34, "N129": -1.03}, "homo_lumo_gap_eV": {"r²SCAN+rVV10": 5.14, "HSE06-D3(BJ)": 5.58}}]}, "structures": {"about": "Positions in Å of the reacting groups and the atoms that hold them, with the vacuum along +z. The slab is periodic in its plane, so two bonded atoms may be printed a cell apart. The minima and saddles are r²SCAN+rVV10's.", "the path's start": "Zn102 -2.01 6.42 15.31; O106 -1.26 6.17 17.18; H112 -0.76 5.34 17.08; Si115 -1.99 6.06 18.79; C116 -3.08 7.61 18.24; H117 -3.58 7.39 17.28; H118 -3.87 7.84 18.96; H119 -2.49 8.53 18.10; C120 -3.41 4.80 18.85; H121 -3.68 4.53 19.87; H122 -3.15 3.88 18.33; H123 -4.30 5.21 18.37; C124 -1.41 6.94 20.37; H125 -0.98 6.29 21.14; H126 -2.24 7.50 20.82; H127 -0.65 7.68 20.11; C128 0.76 5.14 19.14; N129 -0.61 4.63 19.01; C130 -0.83 3.66 20.07; H131 0.95 5.93 18.41; H132 1.49 4.34 18.98; H133 0.96 5.57 20.14; H134 -1.78 3.15 19.94; H135 -0.83 4.12 21.08; H136 -0.04 2.90 20.07", "the path's end": "Zn102 -1.98 6.42 15.50; O106 -1.43 6.52 17.34; H112 -0.27 5.21 18.67; Si115 -2.15 7.09 18.66; C116 -3.19 8.63 18.39; H117 -4.05 8.44 17.74; H118 -3.59 8.99 19.34; H119 -2.63 9.46 17.94; C120 -3.30 5.79 19.39; H121 -2.76 4.88 19.64; H122 -4.06 5.52 18.65; H123 -3.81 6.13 20.29; C124 -0.87 7.58 19.96; H125 -0.35 6.72 20.38; H126 -1.34 8.11 20.79; H127 -0.11 8.23 19.53; C128 1.74 5.15 18.58; N129 0.46 4.54 18.88; C130 0.38 4.04 20.24; H131 1.69 5.65 17.61; H132 2.52 4.38 18.53; H133 2.05 5.90 19.32; H134 -0.63 3.67 20.44; H135 0.63 4.80 21.00; H136 1.08 3.21 20.37"}, "notes_on_the_results": {"doubts": ["The path's start lies 0.96 eV above the adsorbed complex. No path up to it was converged, so a higher saddle may lie there. Or a much easier way may start from that complex.", "In the adsorbed complex, from which the barrier counts, the gas is bonded to Zn91 and not to the reacting site. It binds there by 1.00 eV in r²SCAN+rVV10, so much of that value may be its release, and not the reaction's own barrier."]}, "run_times": ["search for the step's paths with the learned potential PET-MAD and D3(BJ) (136 atoms): 6,856 s on 16 vCPUs (Intel Xeon).", "first guesses at the step's saddles with the learned potential PET-MAD and D3(BJ) (136 atoms): 509 s on 16 vCPUs (AMD EPYC).", "searches for saddles and their ends with a learned potential, and not DFT, 3 runs (136 atoms): 22 to 468 s each on one shared H100.", "turning groups about their bonds, with no energies: 3 s on 4 vCPUs (Intel Xeon).", "relaxations with a learned potential, and not DFT, 2 runs (126 to 136 atoms): 22 to 48 s each on one shared H100.", "checks of the proposed structures with the learned potential PET-MAD and D3(BJ), 2 runs (136 atoms): 53 to 1,993 s each on 8 vCPUs (AMD EPYC, Intel Xeon).", "r²SCAN+rVV10 relaxation in our DFT code, with the learned potential PET-MAD choosing the steps, 12 runs (114 to 136 atoms): 47 to 139 s each on 16 vCPUs (AMD EPYC, AMD EPYC 9755, Intel Xeon).", "r²SCAN+rVV10 single point in our DFT code, with a search for lower electronic states, 15 runs (114 to 136 atoms): 75 to 180 s each on 16 vCPUs (AMD EPYC, AMD EPYC 9755, Intel Xeon).", "r²SCAN+rVV10 relaxation of a molecule in our DFT code, with the learned potential PET-MAD choosing the steps, 3 runs (10 to 22 atoms): 26 to 47 s each on 8 vCPUs (AMD EPYC).", "r²SCAN+rVV10 single point of a molecule in our DFT code, with a search for lower electronic states, 3 runs (10 to 22 atoms): 25 to 52 s each on 8 vCPUs (AMD EPYC).", "r²SCAN+rVV10 search for saddles and their ends in our DFT code, with the learned potential PET-MAD choosing the steps, 2 runs (136 atoms): 788 to 16,536 s each on 16 vCPUs (AMD EPYC, Intel Xeon).", "search for the lowest product with the learned potential PET-MAD and D3(BJ) (136 atoms): 705 s on 16 vCPUs (AMD EPYC).", "relaxations with the learned potential PET-MAD and D3(BJ) (126 atoms): 131 s on 16 vCPUs (Intel Xeon).", "rev-vdW-DF2 single point of a molecule in our DFT code, with a search for lower electronic states, 2 runs (10 to 22 atoms): 29 to 30 s each on 8 vCPUs (AMD EPYC).", "RPBE single point of a molecule in our DFT code, with a search for lower electronic states, 2 runs (10 to 22 atoms): 16 to 18 s each on 8 vCPUs (AMD EPYC).", "HSE06-D3(BJ) single point of a molecule in our DFT code, with a search for lower electronic states (22 atoms): 15 s on one H200.", "HSE06-D3(BJ) single point of a molecule in our DFT code, with a search for lower electronic states (10 atoms): 33 s on 8 vCPUs (AMD EPYC).", "rev-vdW-DF2 single point in our DFT code, with a search for lower electronic states (114 atoms): 60 s on 16 vCPUs (AMD EPYC).", "RPBE single point in our DFT code, with a search for lower electronic states (114 atoms): 37 s on 16 vCPUs (AMD EPYC).", "HSE06-D3(BJ) single point in our DFT code, with a search for lower electronic states (114 atoms): 17 s on one H200.", "rev-vdW-DF2 single points on 5 structures in our DFT code, with a search for lower electronic states (136 atoms): 461 s on 16 vCPUs (AMD EPYC 9755).", "RPBE single points on 5 structures in our DFT code, with a search for lower electronic states (136 atoms): 416 s on 16 vCPUs (AMD EPYC 9755).", "HSE06-D3(BJ) single points on 5 structures in our DFT code, with a search for lower electronic states (136 atoms): 2,418 s on 16 vCPUs (AMD EPYC 9755).", "r²SCAN+rVV10 force constants by finite differences in our DFT code, 6 runs (114 to 136 atoms): 273 to 1,444 s each on 16 vCPUs (AMD EPYC, AMD EPYC 9755, Intel Xeon).", "r²SCAN+rVV10 force constants by finite differences in our DFT code, 2 runs (10 to 22 atoms): 128 to 278 s each on 8 vCPUs (AMD EPYC).", "search for paths from the adsorbed complex with the learned potential PET-MAD and D3(BJ) (136 atoms): 5,997 s on 8 vCPUs (AMD EPYC 9755)."]}